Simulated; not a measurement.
{"formula": "Sr2CaSn5", "space_group": "Cmcm", "property": "surface energy and work function", "of": {"face": "(1 1 0)", "termination": "Sn, with Ca at 1.09 Å beneath it as cut"}, "method": {"name": "r²SCAN on a slab", "program": "dft"}, "notes": ["The cut isn't flat, but goes round some atoms.", "The slab is bare and stoichiometric. A learned potential (PET-OMat) chose its cut and starting positions, from which r²SCAN relaxed it.", "The values leave out spin–orbit coupling."], "caution": "Some of these results are doubtful; see the notes after them.", "structure": {"cell": {"a": 10.621, "b": 8.553, "c": 10.745}, "sites": [["Sr", "8e", 0.2018, 0, 0], ["Ca", "4c", 0, 0.3486, 0.25], ["Sn", "4c", 0, 0.959, 0.25], ["Sn", "8f", 0, 0.3174, 0.5499], ["Sn", "8g", 0.1988, 0.7107, 0.25]], "relaxed_in": "r²SCAN", "starting_structure": "a calculated one from the Materials Project", "slab": {"atoms": 32, "thickness_A": 13.3, "surface_cell": {"a": 6.82, "b": 10.75, "gamma": 90.0}}}, "values": {"surface_energy_J_per_m2": null, "work_function_eV": null}, "ground_state": {"method": "r²SCAN", "program": "dft", "energy_above_hull_meV_per_atom": 36, "magnetic_order": "none"}, "notes_on_the_results": {"notes": ["More than 3.5 Å below the face, neighbouring atoms move 0.5 Å against each other as the slab relaxes, so it may no longer be a piece of this crystal. So its figures are unreliable, and none is given as a value.", "The cut breaks 10.9 Sn–Sn (2.99 to 3.30 Å), 10.9 Sr–Sn (3.57 to 3.65 Å) and 8.2 Ca–Sn (3.58 to 3.75 Å) bonds per nm², for the two new faces together."], "on_the_method": {"known_error": "None applies, since it gives no value."}}, "run_times": {"this_property": ["The learned potential PET-OMat, first guess at the structure, which DFT may not use (16 atoms): 10 s on 4 vCPUs (AMD EPYC).", "The learned potential PET-OMat, screening and relaxations of candidate slabs, 3 runs (at most 112 atoms): from 56 s (1 face) to 4.5 min (14 faces) on 16 vCPUs, summing to 6.7 min.", "r²SCAN relaxation in a fixed cell, 5 runs (cell with vacuum): from 32 s (16 atoms, 36 k-points, 5 steps) to 4.1 min (32 atoms, 24 k-points, 8 steps) on 16 vCPUs, summing to 9.4 min.", "r²SCAN single point, 8 runs: from 34 s (16 atoms, 64 k-points, cell with vacuum) to 2.4 min (32 atoms, 42 k-points, cell with vacuum) on 16 vCPUs, summing to 13 min.", "r²SCAN single point (16 atoms, 448 k-points): 60 s on 4 vCPUs (Intel Xeon 6975P-C).", "r²SCAN single point with band energies (16 atoms, 64 k-points, bands at 13 k-points, cell with vacuum): 55 s on 16 vCPUs (Intel Xeon).", "Together these used 8.0 vCPU-hours.", "These runs were for 5 cuts of its faces together."]}}